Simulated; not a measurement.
{"series": "Responses to fields and strains: HfO2 with 4 Gd on cation sites and 2 anion vacancies, in a cell of 32 formula units, as a (111) film", "what_changes": "the strain", "about": "These values are gathered from the members' own records, and the series may have further members that aren't given here. A pair of members is compared in the methods that have both. The methods disagree on it if two put it in opposite orders, each by more than any stated margin, and it's otherwise too close to tell if one is within that margin. Signs are counted likewise. A percentage is null where the mean size is within the margin. Agreement between methods doesn't show that they're right.", "quantities": [{"quantity": "the polar phase's static permittivity normal to the film", "methods_and_checks": ["DFT, for one domain at 0 K, from structures that the learned potential PET-MAD proposed. Each functional has its own relaxations. Against measurements, the static permittivity of stress-free cells in r²SCAN+rVV10 had errors of −31 to +145% (8 values) in HfO2 and its alloys and −11 to +27% (6 values) in ZrO2 and its alloys."], "members": [{"member": "-2%", "r²SCAN+rVV10": 22.0, "r²SCAN": 22.7, "PBEsol": 23.4, "LDA": 22.2}, {"member": "0%", "r²SCAN+rVV10": 21.6, "r²SCAN": 22.1, "PBEsol": 23.1, "LDA": 22.4}, {"member": "2%", "note": "In r²SCAN and LDA the polar cell lies 25% of the way from the pure phase to the monoclinic phase or the tetragonal phase, so its piezoelectric constants can be far from an undistorted one's.", "r²SCAN+rVV10": 26.8, "r²SCAN": 27.3, "PBEsol": 28.9, "LDA": 27.1}], "agreement": {"margin": 0.3, "all methods": {"on_each_member's_sign": {"agree": 3, "disagree": 0}, "on_each_pair's_order": {"agree": 2, "disagree": 0, "too_close_to_tell": 1}}, "r²SCAN against r²SCAN+rVV10": {"on_each_member's_sign": {"agree": 3, "disagree": 0}, "on_each_pair's_order": {"agree": 3, "disagree": 0}, "mean_difference": 0.567, "mean_absolute_difference_as_percent_of_the_mean_size": 2.4, "mean_absolute_difference_in_changes_between_members_as_percent_of_their_mean_size": 3.8}, "PBEsol against r²SCAN+rVV10": {"on_each_member's_sign": {"agree": 3, "disagree": 0}, "on_each_pair's_order": {"agree": 2, "disagree": 0, "too_close_to_tell": 1}, "mean_difference": 1.67, "mean_absolute_difference_as_percent_of_the_mean_size": 7.1, "mean_absolute_difference_in_changes_between_members_as_percent_of_their_mean_size": 13.5}, "LDA against r²SCAN+rVV10": {"on_each_member's_sign": {"agree": 3, "disagree": 0}, "on_each_pair's_order": {"agree": 2, "disagree": 0, "too_close_to_tell": 1}, "mean_difference": 0.433, "mean_absolute_difference_as_percent_of_the_mean_size": 1.8, "mean_absolute_difference_in_changes_between_members_as_percent_of_their_mean_size": 11.5}}}, {"quantity": "the polar phase's e33, in C/m²", "methods_and_checks": ["DFT, for one domain at 0 K, from structures that the learned potential PET-MAD proposed. Each functional has its own relaxations. Signs are for an axis along the polarisation, as counted from the fluorite structure. This quantity wasn't checked against measurements in HfO2 or ZrO2."], "members": [{"member": "-2%", "r²SCAN+rVV10": -1.16, "r²SCAN": -0.99, "PBEsol": -1.09, "LDA": -1.27}, {"member": "0%", "r²SCAN+rVV10": -0.75, "r²SCAN": -0.72, "PBEsol": -0.64, "LDA": -0.81}, {"member": "2%", "note": "In r²SCAN and LDA the polar cell lies 25% of the way from the pure phase to the monoclinic phase or the tetragonal phase, so its piezoelectric constants can be far from an undistorted one's.", "r²SCAN+rVV10": -0.93, "r²SCAN": -0.06, "PBEsol": -0.86, "LDA": -0.49}], "agreement": {"margin": 0.015, "all methods": {"on_each_member's_sign": {"agree": 3, "disagree": 0}, "on_each_pair's_order": {"agree": 2, "disagree": 1}}, "r²SCAN against r²SCAN+rVV10": {"on_each_member's_sign": {"agree": 3, "disagree": 0}, "on_each_pair's_order": {"agree": 2, "disagree": 1}, "mean_difference": 0.357, "mean_absolute_difference_as_percent_of_the_mean_size": 37.7, "mean_absolute_difference_in_changes_between_members_as_percent_of_their_mean_size": 204.9}, "PBEsol against r²SCAN+rVV10": {"on_each_member's_sign": {"agree": 3, "disagree": 0}, "on_each_pair's_order": {"agree": 3, "disagree": 0}, "mean_difference": 0.0833, "mean_absolute_difference_as_percent_of_the_mean_size": 8.8, "mean_absolute_difference_in_changes_between_members_as_percent_of_their_mean_size": 9.8}, "LDA against r²SCAN+rVV10": {"on_each_member's_sign": {"agree": 3, "disagree": 0}, "on_each_pair's_order": {"agree": 2, "disagree": 1}, "mean_difference": 0.09, "mean_absolute_difference_as_percent_of_the_mean_size": 21.5, "mean_absolute_difference_in_changes_between_members_as_percent_of_their_mean_size": 134.1}}}, {"quantity": "the polar phase's d33 with its plane clamped, in pm/V", "methods_and_checks": ["DFT, for one domain at 0 K, from structures that the learned potential PET-MAD proposed. Each functional has its own relaxations. Signs are for an axis along the polarisation, as counted from the fluorite structure. This quantity wasn't checked against measurements in HfO2 or ZrO2."], "members": [{"member": "-2%", "r²SCAN+rVV10": -2.4, "r²SCAN": -2.66, "PBEsol": -2.4, "LDA": -1.99}, {"member": "0%", "r²SCAN+rVV10": -0.74, "r²SCAN": -1.0, "PBEsol": -0.58, "LDA": 0.26}, {"member": "2%", "note": "In r²SCAN and LDA the polar cell lies 25% of the way from the pure phase to the monoclinic phase or the tetragonal phase, so its piezoelectric constants can be far from an undistorted one's.", "r²SCAN+rVV10": 7.95, "r²SCAN": 10.18, "PBEsol": 9.38, "LDA": 5.26}], "agreement": {"margin": 0.05, "all methods": {"on_each_member's_sign": {"agree": 2, "disagree": 1}, "on_each_pair's_order": {"agree": 3, "disagree": 0}}, "r²SCAN against r²SCAN+rVV10": {"on_each_member's_sign": {"agree": 3, "disagree": 0}, "on_each_pair's_order": {"agree": 3, "disagree": 0}, "mean_difference": 0.57, "mean_absolute_difference_as_percent_of_the_mean_size": 24.8, "mean_absolute_difference_in_changes_between_members_as_percent_of_their_mean_size": 24.1}, "PBEsol against r²SCAN+rVV10": {"on_each_member's_sign": {"agree": 3, "disagree": 0}, "on_each_pair's_order": {"agree": 3, "disagree": 0}, "mean_difference": 0.53, "mean_absolute_difference_as_percent_of_the_mean_size": 14.3, "mean_absolute_difference_in_changes_between_members_as_percent_of_their_mean_size": 13.8}, "LDA against r²SCAN+rVV10": {"on_each_member's_sign": {"agree": 2, "disagree": 1}, "on_each_pair's_order": {"agree": 3, "disagree": 0}, "mean_difference": -0.427, "mean_absolute_difference_as_percent_of_the_mean_size": 37.0, "mean_absolute_difference_in_changes_between_members_as_percent_of_their_mean_size": 35.7}}}, {"quantity": "the tetragonal phase's static permittivity normal to the film, with its fourfold axis at about 55° to the film's normal", "methods_and_checks": ["DFT, for one domain at 0 K, from structures that the learned potential PET-MAD proposed. Each functional has its own relaxations. Against measurements, the static permittivity of stress-free cells in r²SCAN+rVV10 had errors of −31 to +145% (8 values) in HfO2 and its alloys and −11 to +27% (6 values) in ZrO2 and its alloys."], "members": [{"member": "-2%", "note": "In every method the tetragonal cell has distorted with the cell's own period, and only 48 to 67% of the Hf and Zr that could have eight bonds keep them. That can halve its permittivity.", "r²SCAN+rVV10": 32.0, "r²SCAN": 33.7, "PBEsol": 35.0, "LDA": 33.2}, {"member": "0%", "note": "In every method the tetragonal cell has distorted with the cell's own period, and only 52 to 57% of the Hf and Zr that could have eight bonds keep them. That can halve its permittivity.", "r²SCAN+rVV10": 30.3, "r²SCAN": 31.8, "PBEsol": 27.8, "LDA": 27.2}, {"member": "2%", "note": "In every method the tetragonal cell has distorted with the cell's own period, and only 38 to 43% of the Hf and Zr that could have eight bonds keep them. That can halve its permittivity.", "r²SCAN+rVV10": 25.3, "r²SCAN": 25.8, "PBEsol": 27.1, "LDA": 25.6}], "agreement": {"margin": 0.3, "all methods": {"on_each_member's_sign": {"agree": 3, "disagree": 0}, "on_each_pair's_order": {"agree": 3, "disagree": 0}}, "r²SCAN against r²SCAN+rVV10": {"on_each_member's_sign": {"agree": 3, "disagree": 0}, "on_each_pair's_order": {"agree": 3, "disagree": 0}, "mean_difference": 1.23, "mean_absolute_difference_as_percent_of_the_mean_size": 4.2, "mean_absolute_difference_in_changes_between_members_as_percent_of_their_mean_size": 17.9}, "PBEsol against r²SCAN+rVV10": {"on_each_member's_sign": {"agree": 3, "disagree": 0}, "on_each_pair's_order": {"agree": 3, "disagree": 0}, "mean_difference": 0.767, "mean_absolute_difference_as_percent_of_the_mean_size": 8.3, "mean_absolute_difference_in_changes_between_members_as_percent_of_their_mean_size": 82.1}, "LDA against r²SCAN+rVV10": {"on_each_member's_sign": {"agree": 3, "disagree": 0}, "on_each_pair's_order": {"agree": 3, "disagree": 0}, "mean_difference": -0.533, "mean_absolute_difference_as_percent_of_the_mean_size": 5.3, "mean_absolute_difference_in_changes_between_members_as_percent_of_their_mean_size": 64.2}}}]}